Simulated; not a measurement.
{"formula": "MoRh2Ir", "space_group": "Amm2", "property": "optical response and colour of a metal", "method": {"name": "r²SCAN", "program": "dft", "known_error": "In our tests on 21 metals, its reflectance near 633 nm missed the measured one by 4 percentage points in the median, but by 19 to 28 in copper, TiN and AuAl₂, and in an earlier test by 38 in VN."}, "notes": ["The spectrum is that of independent particles, without local fields or spin–orbit coupling. The free electrons' damping isn't calculated, but taken as 0.1 eV. The transitions between bands are smeared by 0.1 eV, and their lifetimes, which would smooth peaks and dips, are left out.", "A reflectance is a flat surface's at normal incidence, and the colour is that of its mirror reflection in daylight. They and ε are means over polarisations. The film is free-standing and has that mean ε, and the sunlight is AM1.5G. The sphere is far smaller than the wavelength, and a value for a range is a mean over photon energy.", "The lowest plasmon is taken as the first energy at which ε₁ rises through zero with an ε₂ under 2, or under 5 if that zero is sharp."], "structure": {"cell": {"a": 4.356, "b": 5.48, "c": 9.468}, "sites": [["Mo", "2a", 0, 0, 0], ["Mo", "2b", 0.5, 0, 0.3318], ["Rh", "2a", 0, 0, 0.5002], ["Rh", "2b", 0.5, 0, 0.8325], ["Rh", "4d", 0, 0.2499, 0.2506], ["Ir", "4e", 0.5, 0.2485, 0.5828]], "relaxed_in": "r²SCAN", "starting_structure": "a calculated one from the Open Quantum Materials Database"}, "values": {"unscreened_plasma_energy_of_free_electrons_eV": 4.8, "least_unscreened_plasma_energy_over_polarisations_eV": 4.66, "polarisation_of_plasmon_and_onset": "none, as they are those of the mean ε", "lowest_plasmon_eV": null, "interband_onset_eV": null, "reflectance_percent": {"450 nm": 69, "550 nm": 66, "633 nm": 65, "650 nm": 65}, "permittivity_at_633_nm": {"ε1": 9.7, "ε2": 53}, "interband_ε2": {"0.5 eV": 78, "0.75 eV": 63, "1 eV": 46, "1.25 eV": 43, "1.5 eV": 49, "2 eV": 52, "3 eV": 39, "5 eV": 9.4}, "colour_CIELAB": {"L*": 85, "a*": 1, "b*": -2, "C*": 2}, "sunlight_absorbed_by_an_opaque_piece_percent": 33, "daylight_through_a_10_nm_film_percent": 7, "width_of_hyperbolic_range_eV": 0.0, "absorption_of_a_small_sphere_in_water_um2_per_um3": {"400 to 700 nm": 5.4, "700 to 1350 nm": 2.7}, "mean_interband_ε2_from_800_to_2500_nm": 53}, "ground_state": {"method": "r²SCAN", "program": "dft", "energy_above_hull_meV_per_atom": 0, "magnetic_order": "none"}, "notes_on_the_results": {"notes": ["The free electrons' plasma energy is 4.80 eV (4.7 along a, 4.8 along b and 5.0 along c). The mean ε₁ first rises through zero at 0.98 eV, but with an ε₂ of 49 that is too damped to count as a plasmon. The mean ε has no plasmon up to 24 eV.", "Up to 8 eV, the mean ε₂ of the transitions between bands has a local peak of 53 at 2.0 eV. It is already over 1 at 0.3 eV, the lowest energy that is looked at, so no onset is given.", "At 633 nm, depending on the polarisation, it reflects 71% along a, 62% along b and 63% along c, a contrast of 8 points by the unrounded values.", "The absorption of a small sphere of it in water has no strong, clear peak between 0.5 and 5 eV, but rises to 38 μm² per μm³ by 5 eV. The sphere's plasmon needs ε₁ near −3.5 and a small ε₂.", "From 2.02 eV to 2.76 eV, ε₁ is negative for one polarisation and positive for another, and that is the widest of several such stretches. But to count as hyperbolic it has to be larger in size than ε₂ in both, and no such range is 0.05 eV wide. Within that stretch it comes nearest at 2.25 eV, where ε is −12 + 57i along a, 8.9 + 44i along b and 6.9 + 43i along c."]}, "run_times": {"this_property": ["r²SCAN single point with independent-particle optics (8 atoms, 576 k-points, 144-point k-mesh for the optics, 143 bands, k·p interpolation between the k-points): 2.2 min on 4 vCPUs (AMD EPYC)."]}}